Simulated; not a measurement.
{"series": "Knocking Si, kicked with any ligands of its own, off a rearranged form of amorphous Si₃N₄ with NH₂ and NH, along the normal, after a modification (4 in the cell, or 3.4 per nm²)", "what_changes": "the modifier, and with it the site", "about": "These values are gathered from the members' own records, and the series may have further members that aren't given here. A pair of members is compared in the methods that have both. The methods disagree on it if two put it in opposite orders, each by more than any stated margin, and it's otherwise too close to tell if one is within that margin. Signs are counted likewise. A percentage is null where the mean size is within the margin. Agreement between methods doesn't show that they're right.", "quantities": [{"quantity": "the least kick that takes it off, in eV", "methods_and_checks": ["Molecular dynamics in r²SCAN in VASP, on few k-points, with each threshold found to within 3%. Where surfaces are compared, each has one site, chosen for its few bonds to the host, and beside a foreign atom if any is. It needn't be the easiest site. A group's atoms all get the same velocity, and the threshold for a recoil of just one of them could be quite different. A sample was searched again in other functionals. Three thresholds in r²SCAN were checked against electron-beam damage. A threshold's largest part is the energy to free an atom, which was checked by 24 elements' cohesive energies, without zero-point or spin–orbit terms. In r²SCAN those are a mean of 0.36 eV (6%) off, and the differences between elements 0.51 eV (25%), of which 94% have the right sign. The three thresholds meet the marks that were set beforehand, and those differences miss theirs, of 20%. Neither check has a surface of this sort, so it's unchecked."], "members": [{"member": "added HCl: SiCl(NH₂) from atom 62, with 2 bonds to N", "note": "A weaker kick tears the group apart, so this doesn't show how strongly its leading atom is held. Its own record lists doubts.", "r²SCAN": 17.3}, {"member": "added HF: SiF(NH₂) from atom 88, with 2 bonds to N", "r²SCAN": 14.2}]}, {"quantity": "the frozen removal energy, in eV", "methods_and_checks": ["In VASP, on few k-points. The energy to take the kicked atoms far away with every atom frozen, theirs and the slab's, as single points on the r²SCAN structure. The slab and the free atoms are each neutral, and each the lowest that a few starting spins led to. The other methods start from r²SCAN's electronic states, and only rVV10 has long-range dispersion. Nothing relaxes, so it's more than a desorption energy. It can't be measured."], "members": [{"member": "added HCl: SiCl(NH₂) from atom 62, with 2 bonds to N", "note": "Its own record lists doubts.", "r²SCAN": 8.12, "r²SCAN+rVV10": 8.52, "PBEsol": 8.3, "RPBE": 6.65, "HSE06": 8.03}, {"member": "added HF: SiF(NH₂) from atom 88, with 2 bonds to N", "r²SCAN": 8.57, "r²SCAN+rVV10": 8.89, "PBEsol": 8.62, "RPBE": 7.21, "HSE06": 8.52}], "agreement": {"margin": 0.1, "all methods": {"on_each_member's_sign": {"agree": 2, "disagree": 0}, "on_each_pair's_order": {"agree": 1, "disagree": 0}}, "r²SCAN+rVV10 against r²SCAN": {"on_each_member's_sign": {"agree": 2, "disagree": 0}, "on_each_pair's_order": {"agree": 1, "disagree": 0}, "mean_difference": 0.36, "mean_absolute_difference_as_percent_of_the_mean_size": 4.3, "mean_absolute_difference_in_changes_between_members_as_percent_of_their_mean_size": 17.8}, "PBEsol against r²SCAN": {"on_each_member's_sign": {"agree": 2, "disagree": 0}, "on_each_pair's_order": {"agree": 1, "disagree": 0}, "mean_difference": 0.115, "mean_absolute_difference_as_percent_of_the_mean_size": 1.4, "mean_absolute_difference_in_changes_between_members_as_percent_of_their_mean_size": 28.9}, "RPBE against r²SCAN": {"on_each_member's_sign": {"agree": 2, "disagree": 0}, "on_each_pair's_order": {"agree": 1, "disagree": 0}, "mean_difference": -1.41, "mean_absolute_difference_as_percent_of_the_mean_size": 17.0, "mean_absolute_difference_in_changes_between_members_as_percent_of_their_mean_size": 24.4}, "HSE06 against r²SCAN": {"on_each_member's_sign": {"agree": 2, "disagree": 0}, "on_each_pair's_order": {"agree": 1, "disagree": 0}, "mean_difference": -0.07, "mean_absolute_difference_as_percent_of_the_mean_size": 0.8, "mean_absolute_difference_in_changes_between_members_as_percent_of_their_mean_size": 8.9}}}]}